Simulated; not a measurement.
{"material": "amorphous Al₅₃Si₂₈Li₁₁Sr₈ oxide", "nominal_atomic_percent": {"Al": 21.29, "Li": 4.42, "O": 59.84, "Si": 11.24, "Sr": 3.21}, "how_its_cells_were_made": "The learned potential PET-MAD-S 1.6 cooled 6 melts of about 101 atoms (starting temperature 3500 to 4200 K) at 96 to 120 K/ps, with its pressure corrected to DFT's, to 45% of their starting temperature, and then to 300 K in a few ps. VASP, in r²SCAN+rVV10 without spin, then relaxed each glass's atoms and volume at 0 K. Springs kept the hot anions from pairing. So fast a quench leaves more disorder than a real glass has, and the composition may really crystallise or unmix.", "cell": "Number 4 of 6. One cell's values scatter about the glass's.", "atoms_in_the_cell": {"Al": 21, "Li": 5, "O": 59, "Si": 11, "Sr": 3}, "structure": {"method": "A learned potential's quench, last relaxed in r²SCAN+rVV10 by our DFT code.", "cubic_cell_side_angstrom": 10.603, "positions_angstrom": {"Al": [[8.64, 3.26, 9.31], [1.88, 8.22, 4.03], [5.48, 7.36, 10.46], [9.83, 0.97, 5.6], [2.33, 5.22, 2.6], [4.66, 5.08, 1.61], [0.44, 2.93, 3.83], [8.73, 9.14, 7.38], [6.91, 6.87, 5.9], [2.35, 3.32, 6.43], [2.88, 0.66, 7.93], [7.66, 4.62, 4.37], [9.18, 6.18, 8.16], [10.58, 8.64, 9.65], [4.59, 1.92, 5.39], [10.13, 1.21, 8.11], [10.32, 2.33, 0.6], [9.2, 4.06, 2.22], [1.85, 1.56, 10.02], [9.93, 4.06, 6.01], [9.56, 7.21, 5.24]], "Li": [[2.3, 2.04, 2.08], [5.24, 9.84, 6.27], [7.08, 4.24, 0.78], [3.73, 5.38, 8.3], [2.55, 7.33, 1.03]], "O": [[0.15, 7.8, 0.61], [5.19, 4.2, 7.73], [4.49, 0.25, 4.67], [7.38, 9.72, 8.32], [0.33, 1.17, 4.31], [4.02, 1.35, 2.41], [4.09, 5.08, 3.31], [9.93, 4.33, 8.45], [7.55, 4.53, 2.61], [9.75, 7.92, 8.21], [8.23, 8.18, 6.04], [8.13, 6.39, 4.5], [5.39, 6.23, 9.18], [3.8, 3.57, 5.44], [9.27, 9.72, 10.12], [10.13, 5.54, 1.75], [7.12, 4.19, 9.45], [3.07, 5.4, 1.0], [0.94, 5.76, 9.88], [5.75, 6.36, 1.27], [5.4, 7.83, 6.16], [5.54, 2.81, 4.04], [3.79, 9.78, 7.94], [1.64, 8.93, 9.24], [9.61, 1.75, 9.67], [1.73, 3.61, 2.85], [3.05, 1.67, 6.54], [8.11, 1.12, 5.41], [3.6, 5.95, 5.73], [7.92, 2.15, 8.0], [2.01, 6.87, 2.98], [8.96, 3.57, 0.45], [8.01, 9.62, 2.29], [1.09, 3.2, 10.19], [1.22, 0.92, 8.49], [7.41, 6.01, 7.53], [9.01, 6.23, 10.0], [6.8, 0.12, 0.15], [0.1, 8.25, 4.39], [10.16, 2.34, 6.73], [3.28, 7.29, 7.84], [2.85, 8.42, 5.46], [9.55, 4.07, 4.15], [9.9, 5.87, 6.44], [3.96, 8.24, 10.25], [7.0, 8.22, 10.5], [1.03, 3.77, 5.41], [10.03, 2.48, 2.32], [9.85, 10.43, 7.0], [2.05, 4.19, 7.96], [7.92, 3.69, 5.93], [5.87, 1.72, 6.58], [6.69, 1.4, 2.26], [5.32, 9.74, 2.33], [3.45, 1.43, 9.45], [1.07, 1.07, 0.87], [6.05, 5.35, 5.07], [5.29, 3.44, 1.34], [2.64, 9.63, 3.06]], "Si": [[6.73, 10.45, 1.81], [10.34, 6.25, 0.32], [4.5, 4.91, 4.86], [7.43, 2.17, 6.43], [7.65, 9.58, 9.91], [4.05, 10.43, 3.16], [5.4, 2.32, 2.53], [6.27, 5.13, 8.42], [3.16, 8.57, 8.87], [3.8, 7.45, 6.28], [0.9, 4.37, 9.07]], "Sr": [[10.42, 10.18, 2.43], [7.88, 7.16, 2.05], [5.67, 2.05, 9.14]]}}, "density": {"method": "The volume that VASP's r²SCAN+rVV10 gave after the learned potential's quench.", "known_error": "It was 4% from the measured density (root mean square) in 45 oxide glasses and dense films.", "g_per_cm3": 2.95}, "thermal_conductivity": {"method": "Calculated by the harmonic theory of Allen and Feldman, in r²SCAN+rVV10 without spin, by our plane-wave PAW DFT code. That relaxed the cell's atoms again at its volume, to 0.003 eV/Å, and found its force constants by perturbation theory, at 500 eV and Γ. They were interpolated to 4×4×4 wavevectors, with the long-ranged forces of the Born charges. A mode's diffusivity sums its couplings to the others by the heat flux, and we gave that sum's delta function a Gaussian's standard deviation of 1.5 meV, which is four spacings of the lower half of the modes. The modes have Bose–Einstein statistics, and the structure is frozen at every temperature. Anharmonicity, the long free paths of sound waves, any electrons' heat and a film's interfaces are left out.", "known_error": "It usually reads low, and it failed its check on films. For about 55 bulk oxide glasses at room temperature, it gave a median 0.8 of the measured value, and 0.65 to 1.1 for eight in ten. About a quarter of those were measured as diffusivities, which we multiplied by our own heat capacities. For 19 oxide and nitride films the median was 0.8 too, but that range was 0.5 to 1.6, and it predicted the changes between one laboratory's films no better than assuming none. In–Zn and In–Ga–Zn oxides read 0.45 to 0.75, and no oxide of Hf or Zr could be checked. Other temperatures are nearly unchecked, and the cold values can be much lower still, as Si₃N₄'s was at 100 K.", "at_300_k_w_per_m_k": 1.01, "along_x_y_and_z_at_300_k_w_per_m_k": [1.03, 0.977, 1.01], "by_temperature_w_per_m_k": {"100 K": 0.431, "150 K": 0.643, "200 K": 0.803, "250 K": 0.92, "300 K": 1.01, "400 K": 1.12, "500 K": 1.19, "600 K": 1.23}}, "dielectric_response": {"method": "Perturbation theory in r²SCAN+rVV10 by our DFT code, on a shifted 2×2×2 mesh, with the ions' part from the harmonic modes at Γ. One soft mode can dominate that part in a cell.", "known_error": "These weren't themselves checked against measurements. In 356 oxide cells both constants were a median 2% above those of a method in VASP, whose static constant erred by about 25% against measured oxides. That one was 1.6 to 1.8 times too high for five of nine films with much La or Zr, and only 0.4 to 0.6 of the four highest measured constants, those of Nb₂O₅, SrTa₂O₆, LaLuO₃ and a bismuth borate.", "electronic_dielectric_constant": 2.61, "static_dielectric_constant": 7.78, "mean_born_charges_e": {"Al": 2.67, "Li": 1.09, "O": -1.74, "Si": 3.08, "Sr": 2.49}}, "run_times": ["r²SCAN+rVV10 relaxation, perturbation theory with a field and Allen–Feldman sums in our DFT code (99 atoms): 353 s on 16 vCPUs (AMD EPYC)."]}